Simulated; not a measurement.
{"formula": "Ca(PF6)F", "space_group": "P-1", "property": "electric field gradients and quadrupole couplings", "method": {"name": "r²SCAN", "program": "dft", "known_error": "In our tests on 74 crystals, 83 quadrupole couplings of various elements lay typically 10% from the measured ones, and within 25% four times in five, though small ones can be far off."}, "notes": ["The gradients are for atoms at rest. Vzz is the tensor's principal value of largest size. A coupling is the size of eQVzz/h, for the isotope's tabulated quadrupole moment Q (Stone, IAEA, INDC(NDS)-0833, 2021). A site's number counts its element's sites in the structure's order.", "The remaining notes are on the crystal's structure and ground state.", "The gap of a halide in r²SCAN is typically 25 to 35% too narrow, by our tests."], "caution": "Some of these results are doubtful; see the notes after them.", "values": {"sites": {"Ca": {"Vzz_1e21_V_per_m2": 3.2, "asymmetry": 0.47, "Vzz_axis": "at 90° to its shortest bond (to F)", "isotope": "43Ca", "quadrupole_coupling_size_MHz": 3.16, "highest_NQR_line_MHz": 0.662}, "P": {"Vzz_1e21_V_per_m2": -2.44, "asymmetry": 0.16}, "F1": {"Vzz_1e21_V_per_m2": 19.4, "asymmetry": 0.1}, "F2": {"Vzz_1e21_V_per_m2": 20.1, "asymmetry": 0.07}, "F3": {"Vzz_1e21_V_per_m2": 19.9, "asymmetry": 0.04}, "F4": {"Vzz_1e21_V_per_m2": -2.5, "asymmetry": 0.86}, "F5": {"Vzz_1e21_V_per_m2": 19.9, "asymmetry": 0.05}, "F6": {"Vzz_1e21_V_per_m2": 20.0, "asymmetry": 0.04}, "F7": {"Vzz_1e21_V_per_m2": 19.0, "asymmetry": 0.06}}}, "structure": {"cell": {"a": 4.449, "b": 7.227, "c": 6.987, "alpha": 75.19, "beta": 85.89, "gamma": 77.79}, "sites": [["Ca", "2i", 0.2188, 0.161, 0.3294], ["P", "2i", 0.3238, 0.3138, 0.8095], ["F", "2i", 0.0755, 0.1964, 0.9332], ["F", "2i", 0.0863, 0.5197, 0.8053], ["F", "2i", 0.1819, 0.3076, 0.6035], ["F", "2i", 0.267, 0.9003, 0.5957], ["F", "2i", 0.4296, 0.5692, 0.3066], ["F", "2i", 0.4404, 0.8918, 0.1903], ["F", "2i", 0.458, 0.3138, 0.0201]], "relaxed_in": "r²SCAN", "starting_structure": "a guess, made by putting other elements into another crystal's structure, and relaxing or resizing it with learned potentials"}, "ground_state": {"method": "r²SCAN", "program": "dft", "energy_above_hull_meV_per_atom": 0, "magnetic_order": "none"}, "notes_on_the_results": {"notes": ["Where the asymmetry is near 1, Vzz's sign and axis say little."]}, "run_times": {"this_property": ["r²SCAN single point with electric field gradients (18 atoms, 210 k-points): 10 s on 16 vCPUs (AMD EPYC)."]}}